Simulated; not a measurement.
{"kind": "a ferroelectric domain wall's energy and its barrier to moving", "material": "ZrO₂", "phase": "the polar orthorhombic phase (Pca2₁), with its long axis a, its polar and spacer layers of oxygen stacked along b, and its polar axis c. Its non-polar parent is taken as the cubic fluorite", "condition": "a bulk crystal strained across its polar axis, by +3% along a and 0% along b, with c relaxed, as in a film", "wall": "180° wall on (010), with the tetragonal pattern kept and the polar layers shifted by half a cell", "domains": "B is A under the operation (a,−b,−c) about a cation's site of the cubic fluorite. The tetragonal pattern is the oxygen columns' alternating shift along a.", "route": "As the wall moves, each oxygen stays within its own tetrahedron of cations.", "method": "Plane-wave PAW DFT at 0 K, with no applied field and no zero-point energy, in our DFT code, whose builds are named with the runs below. The main method is r²SCAN+rVV10, on whose forces the structures were relaxed. The periodic cell has 132 sites and two walls, and is 56 Å long. Its first two vectors are the single domain's, and its third was free, under that domain's own stress, so that the energies are enthalpies. The two domains were joined at a plane and relaxed, from 1 start. The learned potential PET-MAD then relaxed 15 shaken or shifted copies of one wall, and DFT tried 2 of the other forms that it found. The step is a climbing elastic band of 7 images, on which one wall moves by 5.06 Å to its next like place, everywhere at once. PET-MAD relaxed 6 starting paths, and DFT 1 of them, with steps that the potential proposed. For those starts and steps, a rough term for long-range electric fields was added to the potential. All that was done again in r²SCAN and PBEsol, each from its own relaxed crystal. The values in LDA and HSE06 are single points on the main method's structures, stretched to each one's own lattice, which tend to agree better than separate relaxations would. Our DFT code's energies are on a 4×4×1 k-mesh through Γ, where the relaxations had it shifted, at a cutoff of 540 eV (510 in HSE06). Its search for lower electronic states was on for each of those points, which were closed shells, without spin. A real wall moves far more easily, by small nuclei and with the help of heat.", "numerical_checks": "In a few early wurtzites and PbTiO₃, VASP's wall energies and barriers on the same structures lay within 3% of these. In 19 walls a search three times as wide changed no energy by over 0.1%, and lowered no barrier by over 3.4 mJ/m² (7%). In short cells of 17 wurtzites and PbTiO₃ the RPA's wall energies lay 3 to 14% over r²SCAN's, and its barriers within 9%. In AgI, CuI and CuBr its energies were 25 to 290% higher, and its barriers up to 41%. In nine fluorites its energies lay within 3%, but for the Pbca wall's, which were about 10 mJ/m² (35 to 71%) lower, and its barriers were up to 54% higher. In longer cells GaN's values moved by under 1%, and the energy and barrier of PbTiO₃'s 90° wall by 1.5 and 11%.", "series": ["The 180° wall on (010), with the tetragonal pattern kept and the polar layers shifted by half a cell, moving so that each oxygen stays within its own tetrahedron of cations, in bulk ZrO₂ that is strained across its polar axis, changing the strain along a"], "lab_check": "No measured wall energy, barrier or binding energy was found for HfO₂ or ZrO₂, so these values are unchecked. Of the first twelve 180° walls calculated in Hf₀.₅Zr₀.₅O₂, the main method's lowest is the one that is locally Pbca, which is the one that has been imaged (PMC8814215). That is a weak test, since earlier calculations agree. A preprint's line scans find more La at two of HfO₂'s walls than in the domains (arXiv:2603.15041), and our mark, set beforehand, was that La paired with a vacancy binds by over 0.05 eV at more than half of the walls. It does so at four of the six that were calculated, one of them by only 0.07 eV, and the other two give no binding, since the vacancy hops. That too is weak, as it tests only a sign, and our rule for telling a hop was settled after those runs.", "wall_energy_mJ_per_m2": {"r²SCAN+rVV10": 243.7, "r²SCAN": 207.1, "PBEsol": 242.6, "LDA": 298.3, "HSE06": 195.4}, "barrier_to_one_step_mJ_per_m2": {"r²SCAN+rVV10": 23.5, "r²SCAN": 6.4, "PBEsol": 21.1, "LDA": 51.4}, "frame": "The wall lies in the xy plane, with the domain A above it and B below, and a step moves it upwards, so that B grows. From the non-polar parent, A's cations are shifted against its anions towards +x, and B's towards −x, and at a 90° wall both towards +z as well. A row is a line of atoms along x.", "in_r²SCAN+rVV10": {"single_domain": {"lattice_Å": {"a": 5.43, "b": 5.06, "c": 5.046}, "tensile_stress_GPa": {"a": 8.9, "b": 2.7, "c": 0.0}, "change_of_polarisation_as_the_wall_passes_by_Berry_phases_µC_per_cm2": 93.2}, "expansion_across_the_wall_pm": 11, "offset_of_A's_cation_lattice_from_B's_along_x_and_y_pm": [-4, 0], "rows_across_the_wall": {"columns": "element, height above the wall (Å), shift along x (Å) from the middle of its four cations in the cubic parent", "rows": ["O -8.9 0.523", "O -8.9 0.528", "O -6.3 -0.011", "O -6.3 -0.006", "O -3.8 0.426", "O -3.8 0.460", "O -1.3 -0.023", "O -1.3 -0.079", "O 1.3 0.023", "O 1.3 0.079", "O 3.8 -0.425", "O 3.8 -0.460", "O 6.3 0.011", "O 6.3 0.006", "O 8.8 -0.525", "O 8.8 -0.531"]}, "bonds_and_charges": {"about": "An ion's neighbours are the counter-ions within 1.27 times the mean of its three shortest bonds.", "in_a_domain": {"Zr": {"ions_by_number_of_neighbours": {"7": 4}, "shortest_mean_longest_bond_Å": [2.036, 2.177, 2.337], "least_and_most_Bader_charge": [2.69, 2.69]}, "O": {"least_and_most_Bader_charge": [-1.35, -1.34]}}, "within_2.9_Å_of_the_wall": {"Zr": {"ions_by_number_of_neighbours": {"7": 4, "8": 2}, "shortest_mean_longest_bond_Å": [2.035, 2.218, 2.52], "least_and_most_Bader_charge": [2.69, 2.69]}, "O": {"least_and_most_Bader_charge": [-1.36, -1.34]}}, "the_same_at_the_top_of_the_step": {"Zr": {"ions_by_number_of_neighbours": {"6": 2, "7": 4}, "shortest_mean_longest_bond_Å": [2.022, 2.164, 2.407], "least_and_most_Bader_charge": [2.69, 2.7]}, "O": {"least_and_most_Bader_charge": [-1.35, -1.33]}}}, "step": {"wall's_area_in_the_cell_Å2": 27.4, "images'_energies_meV": [0, 10, 28, 39, 40, 39, 28, 11, 0], "share_of_the_step's_dipole_by_formal_charges": [0.0, 0.12, 0.24, 0.39, 0.5, 0.62, 0.76, 0.88, 1.0], "furthest_move": "O, by 0.62 Å", "order": "The cell's 4 moving rows go partly out of step.", "field_that_would_tilt_every_image_below_the_start_to_first_order_MV_per_cm": 1.4}}, "in_r²SCAN": {"lattice_Å": {"a": 5.445, "b": 5.072, "c": 5.066}, "tensile_stress_GPa": {"a": 8.0, "b": 2.3, "c": 0.0}, "change_of_polarisation_as_the_wall_passes_by_Berry_phases_µC_per_cm2": 86.1}, "in_PBEsol": {"lattice_Å": {"a": 5.414, "b": 5.05, "c": 5.031}, "tensile_stress_GPa": {"a": 8.6, "b": 2.6, "c": 0.0}, "change_of_polarisation_as_the_wall_passes_by_Berry_phases_µC_per_cm2": 95.3}, "band_edges": {"about": "On the k-mesh, with the potentials lined up in the middles of the domains.", "r²SCAN+rVV10": {"gap_of_a_single_domain_eV": 4.369, "gap_of_the_cell_with_walls_eV": 4.369, "shifts_of_its_valence_and_conduction_edges_eV": [0.02, 0.02]}, "HSE06": {"gap_of_a_single_domain_eV": 5.484, "gap_of_the_cell_with_walls_eV": 5.481, "shifts_of_its_valence_and_conduction_edges_eV": [0.03, 0.03]}}, "structure_in_r²SCAN+rVV10": {"about": "The atoms within 5.5 Å of the plane where the domains were joined, in Å.", "cell": [[5.046, 0.0, 0.0], [0.0, 5.43, 0.0], [0.0, 0.0, 55.884]], "atoms": ["Zr 0.021 0.158 -5.168", "Zr 2.544 2.557 -5.168", "O 1.729 0.793 -4.088", "O 4.252 1.922 -4.088", "O 1.763 3.488 -3.553", "O 4.286 4.656 -3.553", "Zr 0.063 2.859 -2.497", "Zr 2.586 -0.144 -2.497", "O 1.272 1.638 -1.296", "O 3.795 1.078 -1.296", "O 1.216 4.390 -1.237", "O 3.739 3.755 -1.236", "Zr 0.003 0.080 0.009", "Zr 2.526 2.636 0.009", "O 1.258 1.078 1.315", "O 3.781 1.638 1.314", "O 1.314 3.755 1.255", "O 3.837 4.391 1.256", "Zr -0.056 2.859 2.516", "Zr 2.466 -0.144 2.516", "O 0.801 1.923 4.107", "O 3.324 0.793 4.107", "O 0.766 4.657 3.572", "O 3.289 3.488 3.572", "Zr -0.014 0.158 5.187", "Zr 2.509 2.557 5.187"]}, "run_times": ["r²SCAN+rVV10 relaxation of the unit cell in our DFT code, with starts or steps proposed by the learned potential PET-MAD, and its Berry phases, 2 runs (12 atoms): 42 to 87 s each on 8 vCPUs (AMD EPYC).", "r²SCAN+rVV10 relaxations and elastic bands of a clean wall in our DFT code, with starts or steps proposed by the learned potential PET-MAD and a rough term for long-range fields (132 atoms): 5,473 s on 16 vCPUs (Intel Xeon).", "r²SCAN+rVV10 single points in our DFT code, with a search for lower electronic states (132 atoms): 1,094 s on 16 vCPUs (Intel Xeon).", "LDA relaxation of the unit cell in our DFT code, with starts or steps proposed by the learned potential PET-MAD, and its Berry phases, 2 runs (12 atoms): 42 to 75 s each on 8 vCPUs (AMD EPYC, Intel Xeon).", "LDA single points in our DFT code, with a search for lower electronic states (132 atoms): 201 s on 16 vCPUs (AMD EPYC).", "HSE06 relaxation of the unit cell in our DFT code, with starts or steps proposed by the learned potential PET-MAD, 2 runs (12 atoms): 51 to 175 s each on 8 vCPUs (AMD EPYC, Intel Xeon).", "HSE06 single points in our DFT code, with a search for lower electronic states (132 atoms): 2,683 s on 32 vCPUs (AMD EPYC).", "r²SCAN relaxation of the unit cell in our DFT code, with starts or steps proposed by the learned potential PET-MAD, and its Berry phases, 2 runs (12 atoms): 49 to 123 s each on 8 vCPUs (AMD EPYC, Intel Xeon).", "r²SCAN relaxations and elastic bands of a clean wall in our DFT code, with starts or steps proposed by the learned potential PET-MAD and a rough term for long-range fields (132 atoms): 4,924 s on 16 vCPUs (Intel Xeon).", "r²SCAN single points in our DFT code, with a search for lower electronic states (132 atoms): 864 s on 16 vCPUs (Intel Xeon).", "PBEsol relaxation of the unit cell in our DFT code, with starts or steps proposed by the learned potential PET-MAD, and its Berry phases, 2 runs (12 atoms): 51 to 99 s each on 8 vCPUs (AMD EPYC, AMD EPYC 9755).", "PBEsol relaxations and elastic bands of a clean wall in our DFT code, with starts or steps proposed by the learned potential PET-MAD and a rough term for long-range fields (132 atoms): 2,762 s on 16 vCPUs (AMD EPYC).", "PBEsol single points in our DFT code, with a search for lower electronic states (132 atoms): 271 s on 16 vCPUs (Intel Xeon)."]}